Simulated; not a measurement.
{"material": "MoSi₂ on AlGaN₂(10-10)", "family": "contacts to nitride semiconductors", "design": {"semiconductor": "AlGaN2", "face": "(10-10)", "contact": "MoSi2"}, "name": "MoSi₂ on AlGaN₂(10-10)", "semiconductor": "AlGaN2", "semiconductor_face": "(10-10)", "contact": "MoSi2", "contact_structure": "MoSi₂ type", "contact_space_group": "I4/mmm", "spin": "none, so any magnetic order is left out", "terminating_element": null, "segregated_element": null, "method": "Periodic cells of alternating semiconductor and contact, each with two interfaces and its own orientation of the contact, which takes the strain. The learned potential PET-MAD chose each cell's endings and arrangement. Our DFT code then relaxed all but the semiconductor's middle in r²SCAN (PAW, 480 eV). A barrier joins r²SCAN's Fermi level to the bulk's HSE06 band edges through the electrostatic potential in that middle, with spin–orbit coupling in the valence edge. It is the named face's, and the interface energy is the mean of that face's and the opposite one's. The interface energy is against the bulk semiconductor and the strained contact, whose strain energy is the learned potential's, at the chemical potentials given, which are in the middle of any range that is left free, and against the pure element for any added atoms. That with no reservoir has each cell at the potentials that favour it least, of those that the two crystals allow with the difference between the two mixed elements held as given. A relaxation has settled once its forces are under 0.12 eV/Å and the next step promises under 0.03 eV, or once they are under 0.35 eV/Å and two steps have gained under 0.03 eV.", "check_against_measurements": {"summary": "This method failed its comparison with measurements on such contacts. Against published electron barriers of 13 contacts on GaN and AlN, it was 1.16 eV off (root mean square), though studies of n-type and p-type layers differ by more than that among themselves. Within one study, the difference between two contacts was 1.00 eV off, which is worse than the 0.42 eV of predicting none. AlGaN₂, BN, most compounds and interface energies are unchecked. That comparison came before the search was made to favour stoichiometric faces, and a rerun of most of its cases was still worse than predicting none. The calculated gaps of GaN and AlN are 3.15 and 5.61 eV, against a measured 3.43 (Liu et al., MRS Proceedings) and 6.02 (Physical Review B 82, 075208, 2010). So these values are this method's, and aren't known to be a real contact's.", "properties": {}}, "notes": ["this face is nonpolar, but the ordered crystal's two sides differ, so the barrier is one side's, and is rough, as the potential's slope in the semiconductor's middle is followed in a straight line to the face", "every interface is clean and at 0 K; the search lets the outer 3 to 4 Å of each crystal mix, which for a reactive metal can take up most or all of the contact, as that may be only 11 Å thick", "the search is short and can miss the lowest arrangement, and the barriers have no image lowering or band bending", "the k-mesh is shifted to leave out the zone's centre, so states at a band's very edge aren't sampled; a negative barrier means that the Fermi level lies in the band, and its size is rough", "VASP supplied the band edges' small steps from the k-mesh to the true extrema, and the spin–orbit shift", "the two mixed elements' chemical potentials differ as the energies of formation of AlN and GaN do, or as nearly as the contact allows", "in choosing the cells, any more or less N than a stoichiometric face has was priced at whichever end of the semiconductor's range of chemical potentials favours it least", "AlGaN₂ is an ordered crystal, which stands for the alloy with equal parts"], "electron_barrier_eV": 1.42, "hole_barrier_eV": 2.77, "hse06_band_gap_eV": 4.18, "interface_energy_J_per_m2": 2.25, "interface_energy_with_no_reservoir_J_per_m2": 2.32, "values_are": "means over the cells", "cells_without_a_result": 0, "barrier_standard_error_eV": 0.19, "barrier_standard_error_is": "from the 0.27 eV by which such a contact's cells usually scatter", "chemical_potentials_against_the_elements_eV": {"Al": -2.6, "Ga": -0.65, "N": -0.65, "Mo": -0.71, "Si": -0.35}, "cells": [{"contact_face": "(001)", "contact_strains_percent": [6.1, -1.8], "area_angstrom2": 64.1, "formula": "Al36Ga36Mo24N72Si48", "electron_barrier_eV": 1.56, "hole_barrier_eV": 2.62, "interface_energy_J_per_m2": 2.28, "rough_electron_barrier_at_the_opposite_face_eV": 1.13, "k_mesh": [4, 4, 1], "largest_force_eV_per_angstrom": 0.102, "relaxation_settled": true, "thickest_mixed_layer_angstrom": 0.0, "contact_atoms": 72, "contact_atoms_over_3.6_angstrom_from_the_semiconductors": 57, "structure_from_the_learned_potential": {"lattice_angstrom": [[6.291, 0.0, 0.0], [0.0, 10.195, 0.0], [0.001, 0.794, 40.778]], "species": ["Si", "Si", "Si", "Si", "Si", "Si", "Mo", "Mo", "Mo", "Mo", "Mo", "Mo", "Si", "Si", "Si", "Si", "Si", "Si", "N", "N", "N", "N", "Al", "Al", "Al", "Al", "Ga", "Ga", "N", "N", "Ga", "Ga", "N", "N", "N", "N", "Al", "Al", "N", "N", "Al", "Al", "N", "N", "Ga", "Ga", "N", "N", "Ga", "Ga", "Al", "N", "Al", "N", "Al", "N", "Al", "N", "Ga", "N", "Ga", "N", "Ga", "N", "Ga", "N", "Al", "N", "Al", "N", "Al", "N", "Al", "N", "Ga", "N", "Ga", "N", "Ga", "N", "Ga", "N", "Al", "N", "Al", "N", "Al", "N", "Al", "N", "Ga", "N", "Ga", "N", "Ga", "N", "Ga", "N", "Al", "N", "Al", "N", "Al", "N", "Al", "N", "Ga", "N", "Ga", "N", "Ga", "N", "Ga", "N", "Al", "N", "Al", "N", "Al", "N", "Al", "N", "Ga", "N", "Ga", "N", "Ga", "N", "Ga", "N", "Al", "Al", "N", "Al", "N", "Al", "N", "N", "Ga", "Ga", "N", "N", "N", "N", "Ga", "Ga", "N", "N", "Al", "Al", "Al", "Al", "N", "N", "Ga", "Ga", "N", "N", "N", "N", "Ga", "Ga", "Si", "Si", "Si", "Si", "Si", "Si", "Mo", "Mo", "Mo", "Mo", "Mo", "Mo", "Si", "Si", "Si", "Si", "Si", "Si", "Si", "Si", "Si", "Si", "Si", "Si", "Mo", "Mo", "Mo", "Mo", "Mo", "Mo", "Si", "Si", "Si", "Si", "Si", "Si", "Si", "Si", "Si", "Si", "Si", "Si", "Mo", "Mo", "Mo", "Mo", "Mo", "Mo", "Si", "Si", "Si", "Si", "Si", "Si"], "cartesian_positions_angstrom": [[3.14, 0.453, -15.953], [6.285, 0.453, -15.953], [6.286, 3.939, -15.797], [3.14, 3.939, -15.797], [6.285, 7.2, -15.752], [3.139, 7.2, -15.752], [1.567, 2.151, -14.721], [4.712, 2.151, -14.721], [1.566, 8.981, -14.673], [4.711, 8.981, -14.672], [4.71, 5.548, -14.404], [1.564, 5.549, -14.397], [6.285, 0.557, -13.476], [3.14, 0.557, -13.476], [3.139, 3.445, -13.236], [6.286, 3.445, -13.236], [-0.002, 7.607, -13.135], [3.142, 7.607, -13.135], [3.143, 3.312, -11.439], [-0.002, 3.312, -11.439], [-0.001, 8.198, -11.399], [3.144, 8.198, -11.399], [0.001, 5.215, -11.371], [3.145, 5.215, -11.371], [0.002, 10.132, -11.218], [3.147, 10.132, -11.218], [4.716, 2.553, -10.532], [1.571, 2.552, -10.531], [4.718, 5.696, -10.451], [1.573, 5.696, -10.449], [4.717, 7.628, -10.41], [1.572, 7.628, -10.409], [4.719, 0.569, -10.366], [1.574, 0.568, -10.366], [4.717, 3.198, -8.701], [1.572, 3.197, -8.7], [4.719, 5.084, -8.62], [1.573, 5.083, -8.619], [4.717, 8.313, -8.627], [1.572, 8.313, -8.627], [4.719, 10.21, -8.55], [1.573, 10.21, -8.55], [-0.0, 5.669, -7.734], [3.145, 5.669, -7.734], [3.145, 2.55, -7.741], [6.29, 2.55, -7.741], [3.146, 0.588, -7.69], [0.0, 0.588, -7.69], [3.145, 7.633, -7.703], [-0.001, 7.633, -7.703], [3.146, 0.01, -5.875], [3.145, 8.309, -5.911], [3.146, 5.102, -5.893], [3.145, 3.211, -5.93], [0.001, 0.01, -5.874], [-0.0, 8.309, -5.911], [0.0, 5.102, -5.893], [-0.0, 3.211, -5.93], [1.573, 7.647, -4.994], [1.573, 5.681, -4.994], [1.573, 2.55, -4.994], [1.573, 0.584, -4.994], [4.718, 7.647, -4.994], [4.718, 5.681, -4.994], [4.718, 2.55, -4.994], [4.718, 0.584, -4.994], [4.718, 0.012, -3.178], [4.718, 8.314, -3.178], [4.718, 5.109, -3.178], [4.718, 3.217, -3.178], [1.573, 0.012, -3.178], [1.573, 8.314, -3.178], [1.573, 5.109, -3.178], [1.573, 3.217, -3.178], [3.145, 7.647, -2.27], [3.145, 5.681, -2.27], [3.145, 2.55, -2.27], [3.145, 0.584, -2.27], [0.0, 7.647, -2.27], [0.0, 5.681, -2.27], [0.0, 2.55, -2.27], [0.0, 0.584, -2.27], [0.0, 0.012, -0.454], [0.0, 8.314, -0.454], [0.0, 5.109, -0.454], [0.0, 3.217, -0.454], [3.145, 0.012, -0.454], [3.145, 8.314, -0.454], [3.145, 5.109, -0.454], [3.145, 3.217, -0.454], [4.718, 7.647, 0.454], [4.718, 5.681, 0.454], [4.718, 2.55, 0.454], [4.718, 0.584, 0.454], [1.573, 7.647, 0.454], [1.573, 5.681, 0.454], [1.573, 2.55, 0.454], [1.573, 0.584, 0.454], [1.573, 0.012, 2.27], [1.573, 8.314, 2.27], [1.573, 5.109, 2.27], [1.573, 3.217, 2.27], [4.718, 0.012, 2.27], [4.718, 8.314, 2.27], [4.718, 5.109, 2.27], [4.718, 3.217, 2.27], [0.0, 7.647, 3.178], [0.0, 5.681, 3.178], [0.0, 2.55, 3.178], [0.0, 0.584, 3.178], [3.145, 7.647, 3.178], [3.145, 5.681, 3.178], [3.145, 2.55, 3.178], [3.145, 0.584, 3.178], [3.145, 0.012, 4.994], [3.145, 8.314, 4.994], [3.145, 5.109, 4.994], [3.145, 3.217, 4.994], [0.0, 0.012, 4.994], [0.0, 8.314, 4.994], [0.0, 5.109, 4.994], [0.0, 3.217, 4.994], [1.573, 7.651, 5.903], [1.572, 5.689, 5.915], [1.573, 2.549, 5.875], [1.572, 0.584, 5.908], [4.718, 7.651, 5.903], [4.718, 5.689, 5.915], [4.718, 2.549, 5.875], [4.718, 0.584, 5.908], [1.573, 10.196, 7.704], [4.719, 10.196, 7.704], [1.572, 3.22, 7.69], [1.574, 5.113, 7.718], [4.718, 3.22, 7.69], [4.719, 5.113, 7.718], [1.573, 8.305, 7.752], [4.719, 8.305, 7.752], [6.291, 2.552, 8.558], [3.145, 2.552, 8.558], [3.145, 0.583, 8.621], [6.291, 0.583, 8.621], [3.146, 5.681, 8.656], [6.291, 5.681, 8.656], [6.292, 7.636, 8.653], [3.146, 7.636, 8.653], [6.29, 3.225, 10.366], [3.144, 3.225, 10.366], [3.146, 10.176, 10.401], [6.292, 10.176, 10.401], [3.147, 5.126, 10.461], [6.292, 5.126, 10.461], [3.147, 8.305, 10.506], [0.002, 8.305, 10.506], [4.717, 2.549, 11.248], [1.571, 2.549, 11.248], [1.573, 0.519, 11.318], [4.718, 0.519, 11.318], [1.574, 5.746, 11.369], [4.719, 5.746, 11.369], [1.575, 7.786, 11.508], [4.721, 7.786, 11.508], [1.572, 10.242, 13.083], [4.717, 10.242, 13.083], [1.57, 5.817, 13.157], [4.716, 5.817, 13.157], [1.574, 3.002, 13.494], [4.719, 3.002, 13.494], [6.29, 8.042, 14.43], [3.145, 8.042, 14.43], [3.144, 1.28, 14.68], [6.29, 1.28, 14.68], [3.145, 4.632, 14.701], [6.29, 4.632, 14.701], [1.572, 9.676, 15.735], [4.717, 9.676, 15.735], [1.571, 6.43, 15.762], [4.716, 6.43, 15.762], [4.716, 2.95, 15.968], [1.57, 2.95, 15.968], [6.288, 8.056, 17.09], [6.288, 4.695, 17.202], [6.288, 1.21, 17.18], [3.143, 8.056, 17.09], [3.142, 4.695, 17.202], [3.143, 1.21, 17.18], [4.715, 9.72, 18.43], [4.715, 6.38, 18.447], [4.716, 2.959, 18.498], [1.57, 9.72, 18.43], [1.57, 6.38, 18.447], [1.571, 2.959, 18.498], [6.288, 8.051, 19.716], [6.287, 4.671, 19.744], [6.288, 1.245, 19.722], [3.142, 8.051, 19.716], [3.142, 4.671, 19.744], [3.142, 1.245, 19.722], [4.715, 9.74, 21.034], [4.714, 6.364, 21.058], [4.714, 2.962, 21.047], [1.569, 9.74, 21.034], [1.569, 6.364, 21.058], [1.569, 2.962, 21.046], [3.141, 1.243, 22.279], [3.141, 8.032, 22.341], [3.141, 4.69, 22.34], [6.286, 1.243, 22.279], [6.287, 8.032, 22.341], [6.287, 4.69, 22.34], [4.713, 9.716, 23.601], [4.713, 6.369, 23.676], [4.713, 2.983, 23.57], [1.568, 9.716, 23.601], [1.567, 6.369, 23.675], [1.567, 2.983, 23.569]]}, "structure_relaxed_in_r2scan": {"lattice_angstrom": [[6.291, 0.0, 0.0], [0.0, 10.195, 0.0], [-0.0, 0.83, 40.865]], "species": ["Si", "Si", "Si", "Si", "Si", "Si", "Mo", "Mo", "Mo", "Mo", "Mo", "Mo", "Si", "Si", "Si", "Si", "Si", "Si", "N", "N", "N", "N", "Al", "Al", "Al", "Al", "Ga", "Ga", "N", "N", "Ga", "Ga", "N", "N", "N", "N", "Al", "Al", "N", "N", "Al", "Al", "N", "N", "Ga", "Ga", "N", "N", "Ga", "Ga", "Al", "N", "Al", "N", "Al", "N", "Al", "N", "Ga", "N", "Ga", "N", "Ga", "N", "Ga", "N", "Al", "N", "Al", "N", "Al", "N", "Al", "N", "Ga", "N", "Ga", "N", "Ga", "N", "Ga", "N", "Al", "N", "Al", "N", "Al", "N", "Al", "N", "Ga", "N", "Ga", "N", "Ga", "N", "Ga", "N", "Al", "N", "Al", "N", "Al", "N", "Al", "N", "Ga", "N", "Ga", "N", "Ga", "N", "Ga", "N", "Al", "N", "Al", "N", "Al", "N", "Al", "N", "Ga", "N", "Ga", "N", "Ga", "N", "Ga", "N", "Al", "Al", "N", "Al", "N", "Al", "N", "N", "Ga", "Ga", "N", "N", "N", "N", "Ga", "Ga", "N", "N", "Al", "Al", "Al", "Al", "N", "N", "Ga", "Ga", "N", "N", "N", "N", "Ga", "Ga", "Si", "Si", "Si", "Si", "Si", "Si", "Mo", "Mo", "Mo", "Mo", "Mo", "Mo", "Si", "Si", "Si", "Si", "Si", "Si", "Si", "Si", "Si", "Si", "Si", "Si", "Mo", "Mo", "Mo", "Mo", "Mo", "Mo", "Si", "Si", "Si", "Si", "Si", "Si", "Si", "Si", "Si", "Si", "Si", "Si", "Mo", "Mo", "Mo", "Mo", "Mo", "Mo", "Si", "Si", "Si", "Si", "Si", "Si"], "cartesian_positions_angstrom": [[3.161, 0.514, -15.975], [6.275, 0.516, -15.975], [6.276, 3.979, -15.845], [3.159, 3.98, -15.846], [6.272, 7.296, -15.828], [3.165, 7.298, -15.829], [1.572, 2.207, -14.764], [4.718, 2.23, -14.716], [1.572, 9.022, -14.721], [4.719, 9.039, -14.678], [4.717, 5.638, -14.575], [1.572, 5.599, -14.041], [6.31, 0.63, -13.499], [3.126, 0.625, -13.5], [3.072, 3.449, -13.227], [6.364, 3.448, -13.227], [0.083, 7.642, -13.164], [3.062, 7.646, -13.165], [3.139, 3.31, -11.417], [0.006, 3.311, -11.417], [0.008, 8.24, -11.406], [3.137, 8.24, -11.405], [0.09, 5.233, -11.386], [3.056, 5.232, -11.386], [-0.002, 10.176, -11.241], [3.147, 10.176, -11.241], [4.718, 2.561, -10.553], [1.572, 2.556, -10.523], [4.718, 5.702, -10.516], [1.573, 5.728, -10.336], [4.718, 7.634, -10.463], [1.573, 7.651, -10.415], [4.718, 0.586, -10.356], [1.572, 0.588, -10.355], [4.718, 3.209, -8.699], [1.573, 3.2, -8.673], [4.718, 5.1, -8.672], [1.573, 5.09, -8.588], [4.718, 8.31, -8.645], [1.573, 8.33, -8.616], [4.718, 10.212, -8.57], [1.573, 10.224, -8.56], [-0.014, 5.676, -7.72], [3.16, 5.676, -7.72], [3.152, 2.553, -7.748], [6.284, 2.553, -7.748], [3.149, 0.592, -7.68], [-0.004, 0.592, -7.68], [3.148, 7.638, -7.719], [-0.003, 7.638, -7.719], [3.146, 0.01, -5.884], [3.147, 8.308, -5.907], [3.152, 5.104, -5.902], [3.146, 3.21, -5.92], [-0.001, 0.01, -5.884], [-0.001, 8.308, -5.907], [-0.006, 5.104, -5.902], [-0.001, 3.21, -5.92], [1.573, 7.647, -4.994], [1.573, 5.681, -4.994], [1.573, 2.55, -4.994], [1.573, 0.584, -4.994], [4.718, 7.647, -4.994], [4.718, 5.681, -4.994], [4.718, 2.55, -4.994], [4.718, 0.584, -4.994], [4.718, 0.012, -3.178], [4.718, 8.314, -3.178], [4.718, 5.109, -3.178], [4.718, 3.217, -3.178], [1.573, 0.012, -3.178], [1.573, 8.314, -3.178], [1.573, 5.109, -3.178], [1.573, 3.217, -3.178], [3.145, 7.647, -2.27], [3.145, 5.681, -2.27], [3.145, 2.55, -2.27], [3.145, 0.584, -2.27], [0.0, 7.647, -2.27], [0.0, 5.681, -2.27], [0.0, 2.55, -2.27], [0.0, 0.584, -2.27], [0.0, 0.012, -0.454], [0.0, 8.314, -0.454], [0.0, 5.109, -0.454], [0.0, 3.217, -0.454], [3.145, 0.012, -0.454], [3.145, 8.314, -0.454], [3.145, 5.109, -0.454], [3.145, 3.217, -0.454], [4.718, 7.647, 0.454], [4.718, 5.681, 0.454], [4.718, 2.55, 0.454], [4.718, 0.584, 0.454], [1.573, 7.647, 0.454], [1.573, 5.681, 0.454], [1.573, 2.55, 0.454], [1.573, 0.584, 0.454], [1.573, 0.012, 2.27], [1.573, 8.314, 2.27], [1.573, 5.109, 2.27], [1.573, 3.217, 2.27], [4.718, 0.012, 2.27], [4.718, 8.314, 2.27], [4.718, 5.109, 2.27], [4.718, 3.217, 2.27], [0.0, 7.647, 3.178], [0.0, 5.681, 3.178], [0.0, 2.55, 3.178], [0.0, 0.584, 3.178], [3.145, 7.647, 3.178], [3.145, 5.681, 3.178], [3.145, 2.55, 3.178], [3.145, 0.584, 3.178], [3.145, 0.012, 4.994], [3.145, 8.314, 4.994], [3.145, 5.109, 4.994], [3.145, 3.217, 4.994], [0.0, 0.012, 4.994], [0.0, 8.314, 4.994], [0.0, 5.109, 4.994], [0.0, 3.217, 4.994], [1.579, 7.65, 5.914], [1.574, 5.689, 5.9], [1.574, 2.547, 5.886], [1.574, 0.584, 5.902], [4.712, 7.65, 5.914], [4.717, 5.689, 5.9], [4.717, 2.547, 5.886], [4.717, 0.584, 5.902], [1.577, 10.196, 7.719], [4.714, 10.196, 7.719], [1.578, 3.218, 7.682], [1.578, 5.112, 7.717], [4.713, 3.218, 7.682], [4.713, 5.112, 7.717], [1.589, 8.304, 7.74], [4.702, 8.304, 7.74], [6.291, 2.557, 8.569], [3.145, 2.546, 8.582], [3.145, 0.575, 8.643], [6.291, 0.596, 8.607], [3.145, 5.689, 8.644], [6.291, 5.679, 8.62], [6.291, 7.633, 8.622], [3.145, 7.645, 8.71], [6.291, 3.217, 10.358], [3.145, 3.222, 10.362], [3.145, 10.184, 10.46], [6.29, 10.2, 10.404], [3.145, 5.118, 10.463], [6.29, 5.11, 10.435], [3.145, 8.307, 10.576], [-0.0, 8.333, 10.395], [4.716, 2.569, 11.294], [1.574, 2.57, 11.294], [1.561, 0.539, 11.348], [4.728, 0.538, 11.348], [1.562, 5.747, 11.319], [4.728, 5.748, 11.319], [1.484, 7.801, 11.52], [4.806, 7.802, 11.52], [1.478, 10.208, 13.122], [4.811, 10.208, 13.123], [1.512, 5.792, 13.102], [4.778, 5.794, 13.103], [1.555, 3.106, 13.518], [4.735, 3.104, 13.518], [6.292, 8.15, 14.044], [3.147, 8.199, 14.571], [3.144, 1.359, 14.667], [6.291, 1.355, 14.714], [3.145, 4.75, 14.679], [6.29, 4.725, 14.717], [1.588, 9.816, 15.806], [4.702, 9.818, 15.807], [1.581, 6.528, 15.776], [4.71, 6.528, 15.777], [4.704, 3.039, 15.967], [1.586, 3.04, 15.967], [6.291, 8.152, 17.18], [6.29, 4.779, 17.239], [6.29, 1.33, 17.224], [3.146, 8.156, 17.134], [3.146, 4.785, 17.221], [3.146, 1.325, 17.204], [4.723, 9.827, 18.458], [4.722, 6.481, 18.46], [4.714, 3.058, 18.507], [1.567, 9.828, 18.462], [1.568, 6.483, 18.465], [1.576, 3.062, 18.511], [6.288, 8.155, 19.748], [6.288, 4.768, 19.759], [6.289, 1.348, 19.746], [3.148, 8.156, 19.743], [3.147, 4.774, 19.756], [3.147, 1.342, 19.744], [4.716, 9.839, 21.084], [4.716, 6.461, 21.093], [4.716, 3.068, 21.094], [1.575, 9.844, 21.082], [1.574, 6.461, 21.088], [1.575, 3.064, 21.091], [3.149, 1.35, 22.34], [3.142, 8.133, 22.382], [3.142, 4.788, 22.381], [6.287, 1.349, 22.336], [6.294, 8.136, 22.378], [6.294, 4.79, 22.377], [4.718, 9.826, 23.639], [4.717, 6.464, 23.704], [4.717, 3.078, 23.618], [1.572, 9.826, 23.621], [1.572, 6.461, 23.651], [1.573, 3.073, 23.597]]}}, {"contact_face": "(112)", "contact_strains_percent": [6.3, -1.7], "area_angstrom2": 64.1, "formula": "Al36Ga41Mo18N77Si39", "electron_barrier_eV": 1.27, "hole_barrier_eV": 2.91, "interface_energy_J_per_m2": 2.23, "rough_electron_barrier_at_the_opposite_face_eV": 1.6, "k_mesh": [4, 4, 1], "largest_force_eV_per_angstrom": 0.084, "relaxation_settled": true, "thickest_mixed_layer_angstrom": 1.0, "contact_atoms": 57, "contact_atoms_over_3.6_angstrom_from_the_semiconductors": 31, "structure_from_the_learned_potential": {"lattice_angstrom": [[-6.291, 0.0, 0.0], [-3.145, -10.195, 0.0], [-0.732, 2.212, 39.263]], "species": ["Si", "Si", "Si", "Mo", "Mo", "Mo", "Si", "Si", "Si", "Si", "Si", "Si", "Mo", "Mo", "Mo", "Si", "Si", "Si", "Ga", "Ga", "Ga", "N", "N", "N", "N", "Ga", "N", "N", "N", "Al", "Al", "Al", "N", "Al", "N", "Ga", "N", "N", "Ga", "N", "Ga", "Ga", "Al", "N", "Al", "N", "Al", "Al", "N", "N", "N", "N", "N", "N", "Ga", "Ga", "Ga", "Ga", "Al", "N", "Al", "N", "Al", "N", "Al", "N", "Ga", "N", "Ga", "N", "Ga", "N", "Ga", "N", "Al", "N", "Al", "N", "Al", "N", "Al", "N", "Ga", "N", "Ga", "N", "Ga", "N", "Ga", "N", "Al", "N", "Al", "N", "Al", "N", "Al", "N", "Ga", "N", "Ga", "N", "Ga", "N", "Ga", "N", "Al", "N", "Al", "N", "Al", "N", "Al", "N", "Ga", "N", "Ga", "N", "Ga", "N", "Ga", "N", "Al", "N", "Al", "N", "Al", "N", "Al", "N", "Ga", "N", "Ga", "N", "Ga", "N", "Ga", "N", "Al", "Al", "Al", "Al", "N", "N", "N", "N", "N", "N", "Ga", "Ga", "Ga", "N", "N", "Ga", "Al", "Al", "N", "N", "Al", "Al", "N", "N", "N", "N", "Ga", "Ga", "Ga", "N", "N", "Ga", "Si", "Si", "Si", "Si", "N", "Si", "Si", "Ga", "Mo", "Mo", "Mo", "Si", "Si", "Si", "Si", "Si", "Si", "Mo", "Mo", "Mo", "Si", "Si", "Si", "Si", "Si", "Si", "Mo", "Mo", "Mo", "Si", "Si", "Si", "Si", "Si", "Si", "Mo", "Mo", "Mo", "Si", "Si", "Si"], "cartesian_positions_angstrom": [[-7.68, -7.354, -17.576], [-4.554, -3.907, -17.443], [-1.391, -0.59, -17.363], [-5.308, -6.503, -16.959], [-2.189, -3.08, -16.878], [-8.442, -9.929, -16.711], [-2.994, -5.541, -16.229], [-6.074, -8.962, -16.184], [-6.178, -2.162, -15.951], [-6.793, -4.777, -15.875], [-3.688, -8.173, -15.693], [-3.683, -1.524, -15.528], [-7.663, -7.152, -15.096], [-4.621, -4.021, -14.842], [-1.455, -0.436, -14.756], [-5.115, -6.447, -14.521], [-7.889, -9.608, -14.106], [-7.835, -5.088, -13.735], [-2.924, -2.364, -13.242], [-6.443, -2.398, -13.231], [-3.169, -7.658, -13.195], [-3.09, -9.719, -13.157], [-6.369, -9.751, -13.151], [-2.985, -4.355, -13.142], [-6.399, -4.362, -13.051], [-6.314, -7.806, -13.01], [-3.167, -6.97, -11.397], [-3.139, -1.908, -11.371], [-6.28, -1.889, -11.366], [-3.159, -5.051, -11.351], [-6.289, -0.016, -11.343], [-3.155, -0.043, -11.326], [-6.294, -6.982, -11.309], [-6.272, -5.069, -11.296], [-4.722, -9.617, -10.464], [-4.715, -2.563, -10.463], [-7.869, -9.612, -10.444], [-4.706, -4.52, -10.433], [-1.563, -2.572, -10.439], [-1.578, -4.536, -10.424], [-7.89, -7.652, -10.42], [-4.71, -7.659, -10.417], [-1.573, 0.002, -8.624], [-4.715, -1.894, -8.65], [-4.72, 0.001, -8.618], [-1.571, -1.89, -8.642], [-4.711, -5.092, -8.604], [-7.868, -5.096, -8.602], [-4.714, -6.986, -8.626], [-7.875, -6.989, -8.624], [-6.291, -9.617, -7.725], [-3.149, -9.619, -7.722], [-6.289, -4.518, -7.719], [-3.145, -4.514, -7.711], [-6.287, -2.552, -7.72], [-3.145, -2.55, -7.719], [-6.294, -7.653, -7.714], [-3.148, -7.656, -7.7], [-3.145, -5.088, -5.89], [-3.146, -6.983, -5.903], [-6.29, -5.089, -5.894], [-6.292, -6.984, -5.91], [-3.146, -10.189, -5.895], [-6.29, -1.888, -5.912], [-6.29, -10.187, -5.897], [-3.146, -1.886, -5.911], [-4.718, -7.645, -4.994], [-4.718, -9.611, -4.994], [-7.864, -7.645, -4.994], [-7.864, -9.611, -4.994], [-1.573, -2.548, -4.994], [-1.573, -4.514, -4.994], [-4.718, -2.548, -4.994], [-4.718, -4.514, -4.994], [-1.573, -5.086, -3.178], [-7.864, -6.978, -3.178], [-4.718, -5.086, -3.178], [-4.718, -6.978, -3.178], [-7.864, -10.184, -3.178], [-4.718, -1.881, -3.178], [-4.718, -10.184, -3.178], [-1.573, -1.881, -3.178], [-3.145, -7.645, -2.27], [-3.145, -9.611, -2.27], [-6.291, -7.645, -2.27], [-6.291, -9.611, -2.27], [-6.291, -2.548, -2.27], [-6.291, -4.514, -2.27], [-3.145, -2.548, -2.27], [-3.145, -4.514, -2.27], [-6.291, -5.086, -0.454], [-6.291, -6.978, -0.454], [-3.145, -5.086, -0.454], [-3.145, -6.978, -0.454], [-6.291, -10.184, -0.454], [-3.145, -1.881, -0.454], [-3.145, -10.184, -0.454], [-6.291, -1.881, -0.454], [-7.864, -7.645, 0.454], [-7.864, -9.611, 0.454], [-4.718, -7.645, 0.454], [-4.718, -9.611, 0.454], [-4.718, -2.548, 0.454], [-4.718, -4.514, 0.454], [-1.573, -2.548, 0.454], [-1.573, -4.514, 0.454], [-4.718, -5.086, 2.27], [-4.718, -6.978, 2.27], [-1.573, -5.086, 2.27], [-7.864, -6.978, 2.27], [-4.718, -10.184, 2.27], [-1.573, -1.881, 2.27], [-7.864, -10.184, 2.27], [-4.718, -1.881, 2.27], [-6.291, -7.645, 3.178], [-6.291, -9.611, 3.178], [-3.145, -7.645, 3.178], [-3.145, -9.611, 3.178], [-3.145, -2.548, 3.178], [-3.145, -4.514, 3.178], [-6.291, -2.548, 3.178], [-6.291, -4.514, 3.178], [-3.145, -5.086, 4.994], [-3.145, -6.978, 4.994], [-6.291, -5.086, 4.994], [-6.291, -6.978, 4.994], [-3.145, -10.184, 4.994], [-6.291, -1.881, 4.994], [-6.291, -10.184, 4.994], [-3.145, -1.881, 4.994], [-4.72, -7.644, 5.903], [-4.717, -9.607, 5.926], [-7.864, -7.648, 5.892], [-7.863, -9.609, 5.924], [-1.573, -2.541, 5.886], [-1.574, -4.506, 5.889], [-4.716, -2.545, 5.883], [-4.718, -4.512, 5.897], [-7.865, -5.092, 7.667], [-4.719, -5.097, 7.681], [-4.712, 0.012, 7.731], [-1.564, 0.016, 7.734], [-4.706, -1.878, 7.711], [-1.568, -1.876, 7.717], [-7.875, -6.985, 7.731], [-4.735, -6.992, 7.759], [-6.297, -4.516, 8.568], [-3.14, -4.513, 8.577], [-6.279, -2.545, 8.581], [-3.139, -2.544, 8.599], [-3.143, -7.654, 8.636], [-3.135, -9.604, 8.681], [-6.284, -9.618, 8.679], [-6.325, -7.663, 8.647], [-6.312, -5.134, 10.319], [-3.134, -5.114, 10.332], [-6.266, -1.847, 10.389], [-3.124, -1.871, 10.444], [-3.126, 0.017, 10.486], [-6.254, 0.034, 10.492], [-3.158, -6.987, 10.491], [-6.39, -7.004, 10.514], [-4.735, -4.5, 11.138], [-1.556, -4.538, 11.212], [-1.538, -2.497, 11.292], [-4.763, -7.574, 11.327], [-4.715, -2.454, 11.348], [-4.696, -9.576, 11.43], [-7.82, -9.639, 11.454], [-7.958, -7.566, 11.653], [-4.675, -4.692, 12.848], [-1.534, -4.656, 12.966], [-4.768, -9.524, 13.244], [-7.72, -9.676, 13.263], [-3.122, -4.404, 13.458], [-1.067, -2.178, 13.614], [-5.052, -2.055, 13.776], [-5.221, -7.007, 13.81], [-2.917, -8.066, 14.551], [-2.945, -0.935, 14.702], [-6.149, -4.372, 14.696], [-3.625, -3.732, 15.06], [-7.096, -6.91, 15.338], [-0.615, -0.094, 15.433], [-7.65, -9.49, 15.938], [-4.445, -6.074, 15.961], [-1.458, -2.75, 15.976], [-5.327, -1.812, 16.6], [-5.316, -8.608, 16.607], [-2.154, -5.237, 16.653], [-2.943, -7.778, 17.175], [-6.063, -4.327, 17.228], [-2.964, -0.93, 17.22], [-3.724, -3.5, 17.856], [-0.571, -0.135, 17.925], [-6.858, -6.936, 17.886], [-7.656, -9.431, 18.55], [-4.503, -6.067, 18.528], [-1.368, -2.636, 18.518], [-2.161, -5.178, 19.149], [-5.287, -1.757, 19.16], [-5.288, -8.57, 19.162], [-2.937, -0.902, 19.855], [-2.919, -7.758, 19.866], [-6.054, -4.347, 19.765], [-6.858, -6.881, 20.504], [-3.72, -3.452, 20.437], [-0.565, -0.042, 20.503], [-1.36, -2.56, 21.005], [-7.643, -9.369, 21.149], [-4.496, -5.994, 21.073]]}, "structure_relaxed_in_r2scan": {"lattice_angstrom": [[-6.291, 0.0, 0.0], [-3.145, -10.195, 0.0], [-0.712, 2.099, 39.23]], "species": ["Si", "Si", "Si", "Mo", "Mo", "Mo", "Si", "Si", "Si", "Si", "Si", "Si", "Mo", "Mo", "Mo", "Si", "Si", "Si", "Ga", "Ga", "Ga", "N", "N", "N", "N", "Ga", "N", "N", "N", "Al", "Al", "Al", "N", "Al", "N", "Ga", "N", "N", "Ga", "N", "Ga", "Ga", "Al", "N", "Al", "N", "Al", "Al", "N", "N", "N", "N", "N", "N", "Ga", "Ga", "Ga", "Ga", "Al", "N", "Al", "N", "Al", "N", "Al", "N", "Ga", "N", "Ga", "N", "Ga", "N", "Ga", "N", "Al", "N", "Al", "N", "Al", "N", "Al", "N", "Ga", "N", "Ga", "N", "Ga", "N", "Ga", "N", "Al", "N", "Al", "N", "Al", "N", "Al", "N", "Ga", "N", "Ga", "N", "Ga", "N", "Ga", "N", "Al", "N", "Al", "N", "Al", "N", "Al", "N", "Ga", "N", "Ga", "N", "Ga", "N", "Ga", "N", "Al", "N", "Al", "N", "Al", "N", "Al", "N", "Ga", "N", "Ga", "N", "Ga", "N", "Ga", "N", "Al", "Al", "Al", "Al", "N", "N", "N", "N", "N", "N", "Ga", "Ga", "Ga", "N", "N", "Ga", "Al", "Al", "N", "N", "Al", "Al", "N", "N", "N", "N", "Ga", "Ga", "Ga", "N", "N", "Ga", "Si", "Si", "Si", "Si", "N", "Si", "Si", "Ga", "Mo", "Mo", "Mo", "Si", "Si", "Si", "Si", "Si", "Si", "Mo", "Mo", "Mo", "Si", "Si", "Si", "Si", "Si", "Si", "Mo", "Mo", "Mo", "Si", "Si", "Si", "Si", "Si", "Si", "Mo", "Mo", "Mo", "Si", "Si", "Si"], "cartesian_positions_angstrom": [[-7.646, -7.304, -17.578], [-4.506, -3.883, -17.451], [-1.35, -0.568, -17.381], [-5.287, -6.463, -16.941], [-2.147, -3.056, -16.869], [-8.409, -9.943, -16.679], [-2.969, -5.529, -16.211], [-6.048, -8.98, -16.193], [-6.119, -2.157, -15.921], [-6.731, -4.699, -15.877], [-3.67, -8.166, -15.704], [-3.613, -1.488, -15.536], [-7.633, -7.146, -15.1], [-4.558, -4.033, -14.852], [-1.392, -0.444, -14.772], [-5.134, -6.457, -14.524], [-7.9, -9.55, -14.102], [-7.867, -5.095, -13.772], [-2.917, -2.353, -13.252], [-6.496, -2.403, -13.244], [-3.206, -7.63, -13.215], [-3.088, -9.683, -13.146], [-6.392, -9.745, -13.137], [-2.985, -4.34, -13.125], [-6.441, -4.354, -13.06], [-6.322, -7.798, -13.011], [-3.163, -6.959, -11.384], [-3.138, -1.903, -11.354], [-6.28, -1.884, -11.362], [-3.158, -5.044, -11.353], [-6.292, -0.01, -11.354], [-3.164, -0.037, -11.332], [-6.296, -6.972, -11.296], [-6.284, -5.062, -11.313], [-4.726, -9.609, -10.455], [-4.717, -2.553, -10.475], [-7.875, -9.604, -10.428], [-4.715, -4.51, -10.432], [-1.562, -2.564, -10.449], [-1.58, -4.522, -10.41], [-7.893, -7.646, -10.43], [-4.71, -7.651, -10.428], [-1.575, 0.007, -8.633], [-4.717, -1.89, -8.642], [-4.724, 0.005, -8.623], [-1.57, -1.887, -8.634], [-4.715, -5.087, -8.616], [-7.869, -5.091, -8.608], [-4.714, -6.983, -8.618], [-7.875, -6.985, -8.617], [-6.292, -9.613, -7.719], [-3.151, -9.614, -7.715], [-6.29, -4.514, -7.713], [-3.148, -4.51, -7.707], [-6.288, -2.55, -7.725], [-3.146, -2.548, -7.725], [-6.294, -7.651, -7.72], [-3.149, -7.653, -7.705], [-3.146, -5.087, -5.897], [-3.146, -6.982, -5.896], [-6.29, -5.088, -5.9], [-6.291, -6.984, -5.904], [-3.147, -10.189, -5.901], [-6.29, -1.888, -5.905], [-6.29, -10.187, -5.903], [-3.145, -1.886, -5.905], [-4.718, -7.645, -4.994], [-4.718, -9.611, -4.994], [-7.864, -7.645, -4.994], [-7.864, -9.611, -4.994], [-1.573, -2.548, -4.994], [-1.573, -4.514, -4.994], [-4.718, -2.548, -4.994], [-4.718, -4.514, -4.994], [-1.573, -5.086, -3.178], [-7.864, -6.978, -3.178], [-4.718, -5.086, -3.178], [-4.718, -6.978, -3.178], [-7.864, -10.184, -3.178], [-4.718, -1.881, -3.178], [-4.718, -10.184, -3.178], [-1.573, -1.881, -3.178], [-3.145, -7.645, -2.27], [-3.145, -9.611, -2.27], [-6.291, -7.645, -2.27], [-6.291, -9.611, -2.27], [-6.291, -2.548, -2.27], [-6.291, -4.514, -2.27], [-3.145, -2.548, -2.27], [-3.145, -4.514, -2.27], [-6.291, -5.086, -0.454], [-6.291, -6.978, -0.454], [-3.145, -5.086, -0.454], [-3.145, -6.978, -0.454], [-6.291, -10.184, -0.454], [-3.145, -1.881, -0.454], [-3.145, -10.184, -0.454], [-6.291, -1.881, -0.454], [-7.864, -7.645, 0.454], [-7.864, -9.611, 0.454], [-4.718, -7.645, 0.454], [-4.718, -9.611, 0.454], [-4.718, -2.548, 0.454], [-4.718, -4.514, 0.454], [-1.573, -2.548, 0.454], [-1.573, -4.514, 0.454], [-4.718, -5.086, 2.27], [-4.718, -6.978, 2.27], [-1.573, -5.086, 2.27], [-7.864, -6.978, 2.27], [-4.718, -10.184, 2.27], [-1.573, -1.881, 2.27], [-7.864, -10.184, 2.27], [-4.718, -1.881, 2.27], [-6.291, -7.645, 3.178], [-6.291, -9.611, 3.178], [-3.145, -7.645, 3.178], [-3.145, -9.611, 3.178], [-3.145, -2.548, 3.178], [-3.145, -4.514, 3.178], [-6.291, -2.548, 3.178], [-6.291, -4.514, 3.178], [-3.145, -5.086, 4.994], [-3.145, -6.978, 4.994], [-6.291, -5.086, 4.994], [-6.291, -6.978, 4.994], [-3.145, -10.184, 4.994], [-6.291, -1.881, 4.994], [-6.291, -10.184, 4.994], [-3.145, -1.881, 4.994], [-4.722, -7.643, 5.915], [-4.717, -9.604, 5.919], [-7.866, -7.645, 5.906], [-7.862, -9.605, 5.917], [-1.574, -2.539, 5.894], [-1.574, -4.503, 5.882], [-4.716, -2.542, 5.893], [-4.718, -4.507, 5.887], [-7.87, -5.084, 7.676], [-4.725, -5.088, 7.684], [-4.715, 0.023, 7.741], [-1.569, 0.026, 7.744], [-4.708, -1.869, 7.703], [-1.573, -1.867, 7.706], [-7.887, -6.978, 7.73], [-4.746, -6.983, 7.749], [-6.299, -4.5, 8.561], [-3.147, -4.497, 8.565], [-6.284, -2.532, 8.59], [-3.142, -2.53, 8.612], [-3.161, -7.64, 8.662], [-3.138, -9.59, 8.673], [-6.289, -9.601, 8.678], [-6.334, -7.647, 8.67], [-6.316, -5.113, 10.333], [-3.144, -5.1, 10.337], [-6.278, -1.823, 10.37], [-3.12, -1.845, 10.431], [-3.125, 0.044, 10.509], [-6.262, 0.062, 10.506], [-3.203, -6.971, 10.485], [-6.411, -6.981, 10.501], [-4.733, -4.476, 11.137], [-1.57, -4.516, 11.191], [-1.542, -2.501, 11.318], [-4.806, -7.541, 11.39], [-4.72, -2.401, 11.34], [-4.693, -9.548, 11.424], [-7.826, -9.595, 11.462], [-7.995, -7.495, 11.697], [-4.666, -4.52, 12.861], [-1.539, -4.78, 12.965], [-4.72, -9.509, 13.254], [-7.748, -9.694, 13.28], [-3.093, -4.328, 13.442], [-1.056, -2.202, 13.59], [-5.043, -2.03, 13.736], [-5.17, -7.008, 13.833], [-2.9, -8.073, 14.563], [-2.907, -0.929, 14.68], [-6.125, -4.357, 14.679], [-3.596, -3.705, 15.083], [-7.077, -6.959, 15.276], [-0.558, -0.144, 15.39], [-7.596, -9.511, 15.912], [-4.377, -6.042, 15.913], [-1.42, -2.779, 15.936], [-5.277, -1.877, 16.557], [-5.275, -8.644, 16.532], [-2.102, -5.28, 16.617], [-2.894, -7.813, 17.161], [-6.032, -4.397, 17.195], [-2.914, -0.978, 17.174], [-3.671, -3.539, 17.834], [-0.527, -0.182, 17.901], [-6.797, -6.982, 17.833], [-7.6, -9.494, 18.52], [-4.461, -6.112, 18.498], [-1.316, -2.692, 18.49], [-2.1, -5.24, 19.098], [-5.242, -1.809, 19.118], [-5.241, -8.613, 19.128], [-2.887, -0.98, 19.829], [-2.857, -7.828, 19.813], [-6.001, -4.419, 19.736], [-6.81, -6.941, 20.464], [-3.664, -3.533, 20.401], [-0.504, -0.118, 20.469], [-1.31, -2.645, 20.976], [-7.593, -9.455, 21.121], [-4.441, -6.074, 21.038]]}}], "notes_on_the_results": {"notes": ["the search could add or remove atoms at the chemical potentials given, as if from a reservoir, and the interface energy includes what that gained; had the two crystals been their only source, with pure elements left over or the alloy's proportions shifted, the same cells would give 2.32 J/m², or less if those elements reacted in turn"]}, "run_times": ["structure search with the learned potential PET-MAD, 7 runs (195 to 216 atoms): 871 to 1,400 s each on 16 vCPUs (AMD EPYC).", "r²SCAN relaxation in our DFT code, 2 runs (211 to 216 atoms): 356 to 843 s each on 16 vCPUs (AMD EPYC).", "r²SCAN single point in our DFT code (216 atoms): 1,186 s on 16 vCPUs (AMD EPYC).", "r²SCAN single point in our DFT code (211 atoms): 276 s on 16 vCPUs (AMD EPYC)."]}